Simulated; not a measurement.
{"formula": "KLaSi(CN2)4", "space_group": "P2_12_12", "property": "orbital make-up of the electronic states", "method": {"name": "r²SCAN, with Löwdin's projections of the states", "program": "our DFT code", "known_error": "In our tests on 61 crystals, our DFT code and VASP agreed within 0.05 eV on a centre and 1 point on a share nine times in ten, but another choice of orbitals often changes a share by 10 to 60% of itself, and typically moves a centre by 0.1 eV, or by 0.3 for an early metal's d and 0.7 for a metal's p."}, "notes": ["Our DFT code projects the states on free atoms' orbitals, made orthogonal by Löwdin's method, and our own script averages over energy, so counts and shares are approximate.", "A shell's centre is the mean energy of the middle 80% of its filled states, over all its element's atoms, and its marks are the means around their 10% and 90% points. Its count includes its share of the bonds, so a formally empty shell has one too.", "What a shell has below the lowest energy that is counted, as in the 2s bands of N, O and F, is left out, so its count can be short.", "Energies are from the valence-band top, and states are counted down to −12 eV, or −17 for K 3p. A shell may have gaps between its marks, so its centre is a mean and needn't be a level. Weight in a distant band can pull a mark far out, and the centre too.", "The shares of the highest filled and the lowest empty state are means over any states that are degenerate with them. Those within 0.3 eV can differ, since a flatter band nearby can outweigh that state.", "The rest of the states lies in shells that aren't named, such as most elements' outer s, or in no orbital, as between the atoms. Most metals' empty p shells aren't projected on, so their neighbours' counts and shares take in part of that weight.", "The d shell of La is wide enough to take in part of the neighbours' states, so its weight in the filled states can be too high.", "The f shell of La is empty in the free atom, so its count is mixed in from other states, and its weight in the filled states depends much on the projection.", "r²SCAN puts the empty f levels of La too low, so their share of the lowest empty states can be too high.", "The remaining notes are on the crystal's structure and ground state.", "The gap in r²SCAN is typically 20 to 30% too narrow, by our tests."], "structure": {"cell": {"a": 7.581, "b": 9.511, "c": 6.901}, "sites": [["K", "2a", 0, 0, 0.0812], ["La", "2b", 0, 0.5, 0.7409], ["Si", "2b", 0, 0.5, 0.2473], ["C", "4c", 0.1709, 0.2707, 0.3643], ["C", "4c", 0.2141, 0.7, 0.1258], ["N", "4c", 0.0999, 0.3873, 0.4059], ["N", "4c", 0.1365, 0.5858, 0.0873], ["N", "4c", 0.2106, 0.3073, 0.8462], ["N", "4c", 0.2364, 0.1604, 0.3291]], "relaxed_in": "r²SCAN", "starting_structure": "a calculated one from the Materials Project"}, "values": {"filled_shells": {"K 3p": {"electrons_per_atom": 6.0, "centre_eV": -12.54, "lower_mark_eV": -12.6, "upper_mark_eV": -12.5}, "La 5d": {"electrons_per_atom": 1.2, "centre_eV": -3.65, "lower_mark_eV": -5.9, "upper_mark_eV": -0.7}, "La 4f": {"electrons_per_atom": 0.2, "centre_eV": -2.44, "lower_mark_eV": -5.1, "upper_mark_eV": -0.4}, "Si 3p": {"electrons_per_atom": 1.3, "centre_eV": -6.36, "lower_mark_eV": -8.3, "upper_mark_eV": -1.5}, "C 2p": {"electrons_per_atom": 2.0, "centre_eV": -4.46, "lower_mark_eV": -6.0, "upper_mark_eV": -2.8}, "N 2p": {"electrons_per_atom": 4.0, "centre_eV": -3.16, "lower_mark_eV": -7.1, "upper_mark_eV": -0.4}}, "shares_within_0.3_eV_of_the_valence_band_top_percent": {"N 2p": 95, "La 5d": 1, "La 4f": 1, "C 2p": 1, "the rest": 2}, "shares_within_0.3_eV_of_the_conduction_band_bottom_percent": {"La 4f": 72, "La 5d": 11, "C 2p": 10, "N 2p": 4, "Si 3p": 1, "the rest": 3}, "shares_of_the_highest_filled_state_percent": {"N 2p": 97, "the rest": 2}, "shares_of_the_lowest_empty_state_percent": {"La 4f": 43, "La 5d": 27, "C 2p": 18, "N 2p": 7, "Si 3p": 1, "the rest": 4}}, "ground_state": {"method": "r²SCAN", "program": "our DFT code", "energy_above_hull_meV_per_atom": 27, "magnetic_order": "none"}, "notes_on_the_results": {"notes": ["The highest energy at which K 3p holds most of the states is −12.48 eV, and the next band begins 2.25 eV above that."]}, "run_times": {"this_property": ["Our DFT code, r²SCAN single point with density of states (30 atoms, 48 k-points, 384-point k-mesh for the density of states): 85 s on 16 vCPUs (AMD EPYC)."]}}